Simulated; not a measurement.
{"formula": "Sc2Mg3Pt4", "space_group": "C2/m", "property": "electric field gradients and quadrupole couplings", "method": {"name": "r²SCAN", "program": "dft", "known_error": "These runs use's own PAW data, which differ from the ground state's."}, "notes": ["The gradients are for atoms at rest. Vzz is the tensor's principal value of largest size. A coupling is the size of eQVzz/h, for the isotope's tabulated quadrupole moment Q (Stone, IAEA, INDC(NDS)-0833, 2021). A site's number counts its element's sites in the structure's order.", "Spin–orbit coupling is left out, which can move the gradients at and beside Pt. In our tests it moved some heavy elements' by next to nothing, and Bi's in Bi₂Se₃ by over half."], "caution": "Some of these results are doubtful; see the notes after them.", "structure": {"cell": {"a": 8.299, "b": 4.288, "c": 8.642, "beta": 97.75}, "sites": [["Sc", "4i", 0.3296, 0, 0.7889], ["Mg", "2a", 0, 0, 0], ["Mg", "4i", 0.3434, 0, 0.4286], ["Pt", "4i", 0.0143, 0, 0.3321], ["Pt", "4i", 0.3343, 0, 0.1108]], "relaxed_in": "r²SCAN", "starting_structure": "a calculated one from the Alexandria database"}, "values": {"sites": {"Sc": {"Vzz_1e21_V_per_m2": 2.98, "asymmetry": 0.16, "isotope": "45Sc", "quadrupole_coupling_size_MHz": 15.9, "highest_NQR_line_MHz": 3.39}, "Mg1": {"Vzz_1e21_V_per_m2": -0.54, "asymmetry": 0.81, "isotope": "25Mg", "quadrupole_coupling_size_MHz": 2.61, "highest_NQR_line_MHz": 0.711}, "Mg2": {"Vzz_1e21_V_per_m2": 0.33, "asymmetry": 0.85, "isotope": "25Mg", "quadrupole_coupling_size_MHz": 1.61, "highest_NQR_line_MHz": 0.436}, "Pt1": {"Vzz_1e21_V_per_m2": -9.07, "asymmetry": 0.18, "Vzz_axis": "at 55° to its shortest bond (to Mg)"}, "Pt2": {"Vzz_1e21_V_per_m2": -11.2, "asymmetry": 0.81, "Vzz_axis": "at 30° to its shortest bond (to Mg)"}}}, "ground_state": {"method": "r²SCAN", "program": "dft", "energy_above_hull_meV_per_atom": 54, "magnetic_order": "none"}, "notes_on_the_results": {"notes": ["By Löwdin's projections in the DFT code, Pt1's d orbitals hold 9.25 electrons, and dxy + dx²−y² − (dxz + dyz)/2 − dz² is +0.01, with z along the axis of Vzz; Pt2's d orbitals hold 9.18 electrons, and dxy + dx²−y² − (dxz + dyz)/2 − dz² is +0.03, with z along the axis of Vzz. These counts move charge from anions to cations, so they compare only between sites with like neighbours, and to about 0.03 electron. A positive imbalance makes Vzz more positive, but uneven p orbitals, which aren't counted, often outweigh it.", "The gradient at Pt1 and Pt2 is what is left of large parts that cancel.", "At Sc, Mg1 and Mg2, a coarser mesh of k-points may change the gradient by up to a quarter, or by 0.04 × 10²¹ V/m² where it is small.", "We haven't compared a gradient at Pt1 and Pt2 with measurement, so the known error doesn't cover it.", "Where the asymmetry is near 1, Vzz's sign and axis say little."]}, "run_times": {"this_property": ["r²SCAN single point with electric field gradients (9 atoms, 2,800 k-points): 77 s on 16 vCPUs (Intel Xeon).", "r²SCAN single point with electric field gradients on a coarser k-mesh as a check (9 atoms, 1,296 k-points): 2.7 min on 4 vCPUs (Intel Xeon).", "r²SCAN single point (9 atoms, 588 k-points): 13 s on 16 vCPUs (AMD EPYC).", "Together these used 35 vCPU-minutes."]}}